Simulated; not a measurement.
{"series": "Core levels after a step on several surfaces: N₂H₄ dissociates at a bond to H", "what_changes": "the surface", "about": "These values are gathered from the members' own records, and the series may have further members that aren't given here. A pair of members is compared in the methods that have both. The methods disagree on it if two put it in opposite orders, each by more than any stated margin, and it's otherwise too close to tell if one is within that margin. Signs are counted likewise. A percentage is null where the mean size is within the margin. Agreement between methods doesn't show that they're right.", "quantities": [{"quantity": "N 1s binding energy from the Fermi level, in eV", "methods_and_checks": ["Plane-wave PAW DFT in VASP 6.6.1, as the difference of total energies with and without a core hole, corrected on a surface for the hole's periodic images. Each functional takes the same structure, which r²SCAN+rVV10 in our DFT code relaxed, mostly from a learned potential's proposal. Each element's binding energies are tied to one measured line, so the functionals' agreement on their size shows little, and it's their changes between members that test them. The runs have a frozen core, and on our test molecules r²SCAN's 2p shifts of Al, Si, P and S were on average 6 to 7% larger than all-electron PySCF's, by up to 0.6 eV, and some metals' were off by as large a share or more. A small shift whose initial- and final-state parts nearly cancel can be off by a larger one. A member with unlike atoms of an element gives the sort that its note names. Unless the quantity names an element, that atom can be of another element from one member to the next, as the one that binds comes first. Outside metals each face has its own zero, its vacuum level, so a change of binding energy between faces includes that of their potentials, and spectra wouldn't show it as it stands. Members can differ in their site and coverage, and their own records have the known errors."], "members": [{"member": "Mo(110), with half a layer of O in threefold hollows (2×1)", "note": "1s of N in H3N2, bonded to H and N, and to 2 Mo of the surface", "r²SCAN": 399.19, "RPBE": 399.24, "PBEsol": 399.39}, {"member": "Ru(0001), with a quarter layer of O in hcp hollows (2×2)", "note": "1s of N in H3N2, bonded to H and N, and to 2 Ru of the surface", "r²SCAN": 399.32, "RPBE": 399.38, "PBEsol": 399.52}, {"member": "W(110), with half a layer of O in threefold hollows (2×1)", "note": "1s of N in H3N2, bonded to H and N, and to 2 W of the surface; its sort is unchecked against measurements", "r²SCAN": 399.5, "RPBE": 399.55, "PBEsol": 399.67}, {"member": "bare Ag(111)", "note": "1s of N in H3N2, bonded to H and N, and to 2 Ag of the surface", "r²SCAN": 397.92, "RPBE": 397.97, "PBEsol": 398.1}, {"member": "bare Al(111)", "note": "1s of N in H3N2, bonded to H and N, and to 2 Al of the surface; its sort is unchecked against measurements", "r²SCAN": 399.95, "RPBE": 399.86, "PBEsol": 400.0}, {"member": "bare Cu(100)", "note": "1s of N in H3N2, bonded to H and N, and to 2 Cu of the surface", "r²SCAN": 398.71, "RPBE": 398.74, "PBEsol": 398.86}, {"member": "bare Cu(110)", "note": "1s of N in H3N2, bonded to H and N, and to 2 Cu of the surface", "r²SCAN": 398.77, "RPBE": 398.79, "PBEsol": 398.92}, {"member": "bare Cu(111)", "note": "1s of N in H3N2, bonded to H and N, and to 2 Cu of the surface", "r²SCAN": 398.59, "RPBE": 398.64, "PBEsol": 398.77}, {"member": "bare Ir(111)", "note": "1s of N in H3N2, bonded to H and N, and to 2 Ir of the surface", "r²SCAN": 399.65, "RPBE": 399.7, "PBEsol": 399.84}, {"member": "bare Mo(110)", "note": "1s of N in H3N2, bonded to H and N, and to 2 Mo of the surface", "r²SCAN": 399.25, "RPBE": 399.27, "PBEsol": 399.4}, {"member": "bare Ni(111)", "note": "1s of N in H3N2, bonded to H and N, and to 2 Ni of the surface", "r²SCAN": 398.92, "RPBE": 398.96, "PBEsol": 399.08}, {"member": "bare Pd(111)", "note": "1s of N in H3N2, bonded to H and N, and to Pd of the surface; its own record has a doubt", "r²SCAN": 398.03, "RPBE": 398.08, "PBEsol": 398.17}, {"member": "bare Pt(111)", "note": "1s of N in H3N2, bonded to H and N, and to 2 Pt of the surface; its own record has a doubt", "r²SCAN": 399.51, "RPBE": 399.56, "PBEsol": 399.68}, {"member": "bare Rh(111)", "note": "1s of N in H3N2, bonded to H and N, and to 2 Rh of the surface", "r²SCAN": 399.27, "RPBE": 399.31, "PBEsol": 399.45}, {"member": "bare Ru(0001)", "note": "1s of N in H3N2, bonded to H and N, and to 2 Ru of the surface", "r²SCAN": 399.22, "RPBE": 399.27, "PBEsol": 399.41}, {"member": "bare Ta(110)", "note": "1s of N in H3N2, bonded to H and N, and to 2 Ta of the surface", "r²SCAN": 399.22, "RPBE": 399.23, "PBEsol": 399.34}, {"member": "bare Ti(0001)", "note": "1s of N in H3N2, bonded to H and N, and to 3 Ti of the surface; its sort is unchecked against measurements", "r²SCAN": 399.21, "RPBE": 399.16, "PBEsol": 399.3}, {"member": "bare TiN(100)", "note": "1s of N in H3N2, bonded to H and N, and to Ti of the surface; its own record has a doubt; its sort is unchecked against measurements", "r²SCAN": 398.25, "RPBE": 398.18, "PBEsol": 398.26}, {"member": "bare W(110)", "note": "1s of N in H3N2, bonded to H and N, and to 2 W of the surface; its sort is unchecked against measurements", "r²SCAN": 399.52, "RPBE": 399.55, "PBEsol": 399.67}], "agreement": {"margin": 0.1, "all methods": {"on_each_member's_sign": {"agree": 19, "disagree": 0}, "on_each_pair's_order": {"agree": 145, "disagree": 0, "too_close_to_tell": 26}}, "RPBE against r²SCAN": {"on_each_member's_sign": {"agree": 19, "disagree": 0}, "on_each_pair's_order": {"agree": 146, "disagree": 0, "too_close_to_tell": 25}, "mean_difference": 0.0232, "mean_absolute_difference_as_percent_of_the_mean_size": 0.0, "mean_absolute_difference_in_changes_between_members_as_percent_of_their_mean_size": 6.9}, "PBEsol against r²SCAN": {"on_each_member's_sign": {"agree": 19, "disagree": 0}, "on_each_pair's_order": {"agree": 145, "disagree": 0, "too_close_to_tell": 26}, "mean_difference": 0.149, "mean_absolute_difference_as_percent_of_the_mean_size": 0.0, "mean_absolute_difference_in_changes_between_members_as_percent_of_their_mean_size": 8.5}}}, {"quantity": "shift from the substrate's own line, of a surface atom that the species has changed, in eV", "methods_and_checks": ["Plane-wave PAW DFT in VASP 6.6.1, as the difference of total energies with and without a core hole, corrected on a surface for the hole's periodic images. Each functional takes the same structure, which r²SCAN+rVV10 in our DFT code relaxed, mostly from a learned potential's proposal. Each element's binding energies are tied to one measured line, so the functionals' agreement on their size shows little, and it's their changes between members that test them. The runs have a frozen core, and on our test molecules r²SCAN's 2p shifts of Al, Si, P and S were on average 6 to 7% larger than all-electron PySCF's, by up to 0.6 eV, and some metals' were off by as large a share or more. A small shift whose initial- and final-state parts nearly cancel can be off by a larger one. A member with unlike atoms of an element gives the sort that its note names. Unless the quantity names an element, that atom can be of another element from one member to the next, as the one that binds comes first. Outside metals each face has its own zero, its vacuum level, so a change of binding energy between faces includes that of their potentials, and spectra wouldn't show it as it stands. Members can differ in their site and coverage, and their own records have the known errors."], "members": [{"member": "Mo(110), with half a layer of O in threefold hollows (2×1)", "note": "3d5/2 of surface Mo bonded to O, H and 10 Mo, and to N of the species", "r²SCAN": 0.34, "RPBE": 0.29, "PBEsol": 0.28}, {"member": "Ru(0001), with a quarter layer of O in hcp hollows (2×2)", "note": "3d5/2 of surface Ru bonded to O and 9 Ru, and to N of the species", "r²SCAN": 0.33, "RPBE": 0.31, "PBEsol": 0.32}, {"member": "W(110), with half a layer of O in threefold hollows (2×1)", "note": "4f7/2 of surface W bonded to O and 10 W, and to N of the species; its sort is unchecked against measurements", "r²SCAN": 0.15, "RPBE": 0.13, "PBEsol": 0.13}, {"member": "bare Ag(111)", "note": "3d5/2 of surface Ag bonded to 9 Ag, and to N of the species", "r²SCAN": -0.26, "RPBE": -0.24, "PBEsol": -0.24}, {"member": "bare Al(111)", "note": "2p3/2 of surface Al bonded to 8 Al, and to N of the species; its sort is unchecked against measurements", "r²SCAN": 0.35, "RPBE": 0.37, "PBEsol": 0.37}, {"member": "bare AlN(10-10)", "note": "2p3/2 of surface Al bonded to 3 N, and to N of the species; its sort is unchecked against measurements", "r²SCAN": 0.28, "HSE06": 0.31, "PBEsol": 0.28}, {"member": "bare Cu(100)", "note": "2p3/2 of surface Cu bonded to 8 Cu, and to N of the species", "r²SCAN": -0.31, "RPBE": -0.31, "PBEsol": -0.28}, {"member": "bare Cu(110)", "note": "2p3/2 of surface Cu bonded to 7 Cu, and to N of the species", "r²SCAN": -0.37, "RPBE": -0.38, "PBEsol": -0.38}, {"member": "bare Cu(111)", "note": "2p3/2 of surface Cu bonded to 9 Cu, and to N of the species", "r²SCAN": -0.26, "RPBE": -0.26, "PBEsol": -0.24}, {"member": "bare GaAs(110)", "note": "2p3/2 of surface Ga bonded to 3 As, and to N of the species; the mean of 1 at -0.05 and 1 at 0.33 in r²SCAN; its own record has a doubt; its sort is unchecked against measurements", "r²SCAN": 0.14, "HSE06": 0.15, "PBEsol": 0.13}, {"member": "bare GaN(10-10)", "note": "2p3/2 of surface Ga bonded to 3 N, and to N of the species; its sort is unchecked against measurements", "r²SCAN": 0.23, "HSE06": 0.27, "PBEsol": 0.22}, {"member": "bare Ge(100), with buckled dimers (p(2×2))", "note": "3d5/2 of surface Ge bonded to 3 Ge, and to N of the species", "r²SCAN": 0.42, "HSE06": 0.46, "PBEsol": 0.36}, {"member": "bare InAs(110)", "note": "3d5/2 of surface In bonded to 3 As, and to N of the species; its sort is unchecked against measurements", "r²SCAN": -0.05, "HSE06": -0.03, "PBEsol": -0.04}, {"member": "bare InP(110)", "note": "3d5/2 of surface In bonded to 3 P, and to N of the species; its sort is unchecked against measurements", "r²SCAN": -0.11, "HSE06": -0.1, "PBEsol": -0.09}, {"member": "bare Ir(111)", "note": "4f7/2 of surface Ir bonded to 9 Ir, and to N of the species", "r²SCAN": -0.15, "RPBE": -0.16, "PBEsol": -0.15}, {"member": "bare Mo(110)", "note": "3d5/2 of surface Mo bonded to 10 Mo, and to N of the species", "r²SCAN": -0.12, "RPBE": -0.14, "PBEsol": -0.14}, {"member": "bare Ni(111)", "note": "2p3/2 of surface Ni bonded to 9 Ni, and to N of the species; its own record has a doubt", "r²SCAN": 0.03, "RPBE": -0.03, "PBEsol": -0.03}, {"member": "bare Pd(111)", "note": "3d5/2 of surface Pd bonded to 9 Pd, and to N of the species; its own record has a doubt", "r²SCAN": 0.48, "RPBE": 0.42, "PBEsol": 0.42}, {"member": "bare Pt(111)", "note": "4f7/2 of surface Pt bonded to 9 Pt, and to N of the species; its own record has a doubt", "r²SCAN": 0.31, "RPBE": 0.25, "PBEsol": 0.24}, {"member": "bare Rh(111)", "note": "3d5/2 of surface Rh bonded to 9 Rh, and to N of the species", "r²SCAN": -0.07, "RPBE": -0.1, "PBEsol": -0.1}, {"member": "bare Ru(0001)", "note": "3d5/2 of surface Ru bonded to 9 Ru, and to N of the species", "r²SCAN": -0.18, "RPBE": -0.17, "PBEsol": -0.15}, {"member": "bare Ta(110)", "note": "4f7/2 of surface Ta bonded to 10 Ta, and to N of the species", "r²SCAN": 0.46, "RPBE": 0.42, "PBEsol": 0.42}, {"member": "bare Ti(0001)", "note": "2p3/2 of surface Ti bonded to H and 9 Ti, and to N of the species; its sort is unchecked against measurements", "r²SCAN": 0.11, "RPBE": 0.11, "PBEsol": 0.1}, {"member": "bare TiN(100)", "note": "2p3/2 of surface Ti bonded to 5 N, and to N of the species; its own record has a doubt; its sort is unchecked against measurements", "r²SCAN": 0.27, "RPBE": 0.22, "PBEsol": 0.21}, {"member": "bare W(110)", "note": "4f7/2 of surface W bonded to 10 W, and to N of the species; its sort is unchecked against measurements", "r²SCAN": -0.17, "RPBE": -0.17, "PBEsol": -0.16}, {"member": "bare rutile TiO₂(110)", "note": "2p3/2 of surface Ti bonded to 5 O, and to N of the species", "r²SCAN": -0.13, "HSE06": -0.21, "PBEsol": -0.1}, {"member": "bare wurtzite ZnO(10-10)", "note": "2p3/2 of surface Zn bonded to 3 O, and to N of the species", "r²SCAN": 0.03, "HSE06": 0.01, "PBEsol": 0.08}], "agreement": {"margin": 0.1, "all methods": {"on_each_member's_sign": {"agree": 20, "disagree": 0, "too_close_to_tell": 7}, "on_each_pair's_order": {"agree": 264, "disagree": 0, "too_close_to_tell": 87}}, "PBEsol against r²SCAN": {"on_each_member's_sign": {"agree": 20, "disagree": 0, "too_close_to_tell": 7}, "on_each_pair's_order": {"agree": 264, "disagree": 0, "too_close_to_tell": 87}, "mean_difference": -0.0107, "mean_absolute_difference_as_percent_of_the_mean_size": 12.6, "mean_absolute_difference_in_changes_between_members_as_percent_of_their_mean_size": 13.2}, "RPBE against r²SCAN": {"on_each_member's_sign": {"agree": 17, "disagree": 0, "too_close_to_tell": 2}, "on_each_pair's_order": {"agree": 133, "disagree": 0, "too_close_to_tell": 38}, "mean_difference": -0.02, "mean_absolute_difference_as_percent_of_the_mean_size": 10.2, "mean_absolute_difference_in_changes_between_members_as_percent_of_their_mean_size": 9.5}, "HSE06 against r²SCAN": {"on_each_member's_sign": {"agree": 5, "disagree": 0, "too_close_to_tell": 3}, "on_each_pair's_order": {"agree": 22, "disagree": 0, "too_close_to_tell": 6}, "mean_difference": 0.00625, "mean_absolute_difference_as_percent_of_the_mean_size": 18.0, "mean_absolute_difference_in_changes_between_members_as_percent_of_their_mean_size": 17.9}}}, {"quantity": "N 1s binding energy from the clean face's vacuum level, in eV", "methods_and_checks": ["Plane-wave PAW DFT in VASP 6.6.1, as the difference of total energies with and without a core hole, corrected on a surface for the hole's periodic images. Each functional takes the same structure, which r²SCAN+rVV10 in our DFT code relaxed, mostly from a learned potential's proposal. Each element's binding energies are tied to one measured line, so the functionals' agreement on their size shows little, and it's their changes between members that test them. The runs have a frozen core, and on our test molecules r²SCAN's 2p shifts of Al, Si, P and S were on average 6 to 7% larger than all-electron PySCF's, by up to 0.6 eV, and some metals' were off by as large a share or more. A small shift whose initial- and final-state parts nearly cancel can be off by a larger one. A member with unlike atoms of an element gives the sort that its note names. Unless the quantity names an element, that atom can be of another element from one member to the next, as the one that binds comes first. Outside metals each face has its own zero, its vacuum level, so a change of binding energy between faces includes that of their potentials, and spectra wouldn't show it as it stands. Members can differ in their site and coverage, and their own records have the known errors."], "members": [{"member": "bare AlN(10-10)", "note": "1s of N in H3N2, bonded to 2 H and N, and to Al of the surface; its sort is unchecked against measurements", "r²SCAN": 405.73, "HSE06": 405.75, "PBEsol": 405.78}, {"member": "bare GaAs(110)", "note": "1s of N in H3N2, bonded to 2 H and N, and to Ga of the surface; its own record has a doubt; its sort is unchecked against measurements", "r²SCAN": 405.29, "HSE06": 405.33, "PBEsol": 405.27}, {"member": "bare GaN(10-10)", "note": "1s of N in H3N2, bonded to 2 H and N, and to Ga of the surface; its sort is unchecked against measurements", "r²SCAN": 405.69, "HSE06": 405.69, "PBEsol": 405.75}, {"member": "bare Ge(100), with buckled dimers (p(2×2))", "note": "1s of N in H3N2, bonded to H and N, and to Ge of the surface", "r²SCAN": 404.09, "HSE06": 404.11, "PBEsol": 404.09}, {"member": "bare InAs(110)", "note": "1s of N in H3N2, bonded to 2 H and N, and to In of the surface; its sort is unchecked against measurements", "r²SCAN": 404.78, "HSE06": 404.74, "PBEsol": 404.79}, {"member": "bare InP(110)", "note": "1s of N in H3N2, bonded to 2 H and N, and to In of the surface; its sort is unchecked against measurements", "r²SCAN": 404.91, "HSE06": 404.88, "PBEsol": 404.94}, {"member": "bare rutile TiO₂(110)", "note": "1s of N in H3N2, bonded to H and N, and to Ti of the surface", "r²SCAN": 404.3, "HSE06": 404.39, "PBEsol": 404.36}, {"member": "bare wurtzite ZnO(10-10)", "note": "1s of N in H3N2, bonded to 2 H and N, and to Zn of the surface", "r²SCAN": 405.49, "HSE06": 405.51, "PBEsol": 405.56}], "agreement": {"margin": 0.1, "all methods": {"on_each_member's_sign": {"agree": 8, "disagree": 0}, "on_each_pair's_order": {"agree": 27, "disagree": 0, "too_close_to_tell": 1}}, "HSE06 against r²SCAN": {"on_each_member's_sign": {"agree": 8, "disagree": 0}, "on_each_pair's_order": {"agree": 27, "disagree": 0, "too_close_to_tell": 1}, "mean_difference": 0.015, "mean_absolute_difference_as_percent_of_the_mean_size": 0.0, "mean_absolute_difference_in_changes_between_members_as_percent_of_their_mean_size": 6.3}, "PBEsol against r²SCAN": {"on_each_member's_sign": {"agree": 8, "disagree": 0}, "on_each_pair's_order": {"agree": 27, "disagree": 0, "too_close_to_tell": 1}, "mean_difference": 0.0325, "mean_absolute_difference_as_percent_of_the_mean_size": 0.0, "mean_absolute_difference_in_changes_between_members_as_percent_of_their_mean_size": 5.3}}}]}